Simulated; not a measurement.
{"formula": "LaCo2Ga", "space_group": "Pmma", "property": "magnetic ground state among collinear orders", "method": {"name": "r²SCAN", "program": "dft", "known_error": "On metals of V to Ni other than oxides and halides in our tests, it told rightly whether a magnet has a net moment or is an antiferromagnet in 82 of 96, made strong magnets' net moments 14% too large on average, and gave moments to 13 of 22 that have no magnetic order. Its competing phases and elements may have used any of our builds. Put on one zero, their energies agreed within 0.13 meV per atom in nine of ten, but about one magnetic run in fifty ended in another state."}, "notes": ["The moments are spins alone, and a site's is that within a sphere whose radius is about 0.4 of its atom's shortest bond.", "A label such as Co1 counts that element's sites, in the structure's order.", "r²SCAN puts the magnetic metals Cr, Fe and Co too low in energy beside many of their compounds, so one that has been made can seem unstable, most of all where that element is among its competing phases.", "Plain r²SCAN's moments in the antiferromagnetic metals that we tested were about right where the measured ones are large, but 1 to 2 μB too high where those are about 2 μB or less. Plain r²SCAN also gives moments, small or large, to many metals that have no magnetic order."], "caution": "Some of these results are doubtful; see the notes after them.", "structure": {"cell": {"a": 5.205, "b": 3.938, "c": 7.153}, "sites": [["La", "2e", 0.25, 0, 0.3211], ["Co", "2b", 0, 0.5, 0], ["Co", "2e", 0.25, 0, 0.9285], ["Ga", "2f", 0.25, 0.5, 0.7037]], "relaxed_in": "r²SCAN", "starting_structure": "a calculated one from the Alexandria database"}, "values": {"magnetic_order": "antiferromagnetic", "kind_of_order_is_decided_in_this_method": false, "net_moment_μB_per_formula_unit": 0.0, "site_moments_μB": {"La": [0.08, -0.08], "Co1": [1.77, -1.77], "Co2": [1.7, -1.7], "Ga": [0.04, -0.04]}, "list_of_orders": [{"order": "the ground state's order (spins opposed in none of the Co1–Co2 pairs at 2.41 Å, none of the Co2–Co2 pairs at 2.79 Å and all at 6.68 Å)", "energy_meV_per_magnetic_atom": -0.4}, {"order": "parallel spins", "energy_meV_per_magnetic_atom": 0}, {"order": "spins opposed in 1/4 of the Co1–Co2 pairs at 2.41 Å, half of the Co2–Co2 pairs at 2.79 Å and half at 6.68 Å", "energy_meV_per_magnetic_atom": 86}]}, "ground_state": {"method": "r²SCAN", "program": "dft", "energy_above_hull_meV_per_atom": 55}, "notes_on_the_results": {"notes": ["By their coarse meshes of k-points, the list's energies can be several meV off.", "The magnetic order is undecided, since the lowest states are too close to rank with confidence. One of them has a net moment of 3.0 μB per formula unit, and the values are for another. Spins are parallel out to 6.53 Å, and opposed in all of the Co2–Co2 pairs at 6.66 Å and in none of the Co1–Co2 pairs at 6.82 Å. The spins form alternating (001) layers, 7.2 Å apart.", "This is the lowest state found from 20 collinear starts. The list's distances and energies, per Co, are from rougher runs with fewer k-points, on the structure relaxed from parallel spins. With the two compared states relaxed and with the full k-points, this state lies 1.5 meV per Co below parallel spins. The list leaves out further states, from +125 up."]}}